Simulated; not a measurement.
{"formula": "C10H10FNO3S", "space_group": "P-1", "property": "Bader charges", "method": {"name": "r²SCAN+rVV10, with Bader's analysis of the density", "program": "our DFT code", "known_error": "In our tests on over 100 crystals, our DFT code's and VASP's mean charges of an element differed by 0.01 e in the median, and by about 0.3 e at most, in perchlorates, where our DFT code's match a calculation with all the electrons."}, "notes": ["Sites are numbered by element in the order of the structure's list, and are given only where an element's atoms differ by 0.05 e or more.", "A Bader charge is not an oxidation state: in a salt it's usually smaller, and in an alloy it also counts how the atoms share the space.", "Our own script averages the atoms' charges, and gives any maximum of the density on a bond between two like atoms of a non-metal or metalloid to those atoms."], "caution": "The crystal's structure or ground state is in some doubt; see the notes after the results.", "structure": {"cell": {"a": 7.291, "b": 8.323, "c": 8.851, "alpha": 105.5, "beta": 98.3, "gamma": 95.66}, "sites": [["C", "2i", 0.0202, 0.2566, 0.0905], ["C", "2i", 0.0878, 0.454, 0.7518], ["C", "2i", 0.2369, 0.0255, 0.6204], ["C", "2i", 0.279, 0.069, 0.7858], ["C", "2i", 0.3293, 0.105, 0.3735], ["C", "2i", 0.3372, 0.1185, 0.5423], ["C", "2i", 0.4197, 0.2017, 0.8706], ["C", "2i", 0.4785, 0.253, 0.6261], ["C", "2i", 0.4801, 0.2513, 0.3698], ["C", "2i", 0.4822, 0.7079, 0.21], ["H", "2i", 0.0293, 0.6073, 0.2103], ["H", "2i", 0.0812, 0.1441, 0.0982], ["H", "2i", 0.1114, 0.7774, 0.9944], ["H", "2i", 0.1196, 0.3426, 0.0584], ["H", "2i", 0.1184, 0.3766, 0.6407], ["H", "2i", 0.1297, 0.9212, 0.553], ["H", "2i", 0.213, 0.4868, 0.8435], ["H", "2i", 0.2049, -0.001, 0.8507], ["H", "2i", 0.3331, 0.5707, 0.4378], ["H", "2i", 0.4538, 0.2343, 0.9996], ["O", "2i", 0.1614, 0.4023, 0.3962], ["O", "2i", 0.2339, 0.0044, 0.2567], ["O", "2i", 0.4841, 0.7108, 0.7469], ["N", "2i", 0.4383, 0.673, 0.4751], ["S", "2i", 0.027, 0.6449, 0.7149], ["F", "2i", 0.3441, 0.5808, 0.1274]], "relaxed_in": "r²SCAN+rVV10", "starting_structure": "a measured one from the Crystallography Open Database"}, "values": {"mean_charges_e": {"C": 0.31, "H": 0.14, "O": -1.24, "N": -1.35, "S": 1.29, "F": -0.69}, "charges_of_unlike_sites_e": {"C1": -0.21, "C2": -0.21, "C3": -0.01, "C4": 0.01, "C5": 1.06, "C6": -0.03, "C7": 0.0, "C8": 0.44, "C9": 1.55, "C10": 0.51, "H1": 0.07, "H2": 0.1, "H3": 0.09, "H4": 0.08, "H5": 0.11, "H6": 0.08, "H7": 0.08, "H8": 0.06, "H9": 0.55, "H10": 0.16, "O1": -1.34, "O2": -1.18, "O3": -1.21}, "mean_basin_volumes_Å3": {"C": 9.3, "H": 5.8, "O": 18.1, "N": 14.0, "S": 15.8, "F": 15.6}}, "ground_state": {"method": "r²SCAN+rVV10", "program": "our DFT code", "energy_above_hull_meV_per_atom": 276, "magnetic_order": "none"}, "notes_on_the_results": {"notes": ["The remaining notes are on the crystal's structure and ground state.", "Its volume ends 5% smaller than in the measured structure from which it began. The calculation leaves out thermal and zero-point expansion.", "In our tests on crystals of molecules, so narrow a gap in r²SCAN+rVV10 was typically 25 to 40% narrower than HSE06's, which may itself be too narrow."]}, "run_times": {"this_property": ["Our DFT code, r²SCAN+rVV10 single point with Bader charges (52 atoms, 96 k-points): 46 s on 16 vCPUs (Intel Xeon)."]}}